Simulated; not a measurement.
{"formula": "CsRbTe5", "space_group": "Cm", "property": "effective masses", "method": {"name": "r²SCAN+rVV10 without spin–orbit coupling or phonons, as the bare bands' conductivity masses, averaged over each edge's carriers at 300 K", "program": "The DFT code and BoltzTraP2 26.3.1", "known_error": "In our tests against HSE06 with spin–orbit coupling, r²SCAN's mean masses were 8% off for the electrons of 12 semiconductors and 13% off for the holes of nine, which were mostly too light."}, "notes": ["A carrier's mass is the harmonic mean over directions.", "The distance to the next band is the least at one k-point, among the states within 0.1 eV of the edge.", "Spin–orbit coupling on its heavy atoms can change the masses markedly.", "Coordinates of k are in the reciprocal axes of the conventional cell.", "The remaining notes are on the crystal's structure and ground state.", "Without spin–orbit coupling, a narrow gap in r²SCAN+rVV10 of a compound of Sb, Te, Hg or Tl can be too wide as well as too narrow."], "values": {"electron_mass_mₑ": 0.26, "electron_masses_by_direction_mₑ": {"at 23° from [101]": 0.092, "at 19° from [10−1]": 2.7, "along b": 3.3}, "electron_density_of_states_mass_mₑ": 1.4, "effective_density_of_conduction_states_at_300_K_per_cm3": 4.1e+19, "conduction_bottom_at": "near k = (0.9, 0.37, −0.44)", "distance_to_the_next_conduction_band_eV": 0.53, "hole_mass_mₑ": 0.39, "hole_masses_by_direction_mₑ": {"along b": 0.23, "at 11° from the normal to the ab plane": 0.47, "at 11° from a": 0.95}, "hole_density_of_states_mass_mₑ": 0.44, "effective_density_of_valence_states_at_300_K_per_cm3": 7.3e+18, "valence_top_at": "Γ", "distance_to_the_next_valence_band_eV": 0.8}, "structure": {"cell": {"a": 11.929, "b": 9.25, "c": 5.778, "beta": 117.54}, "sites": [["Cs", "2a", 0, 0, 0], ["Rb", "2a", 0.3617, 0, 0.7152], ["Te", "2a", 0.6808, 0, 0.3587], ["Te", "4b", 0.0901, 0.2658, 0.6014], ["Te", "4b", 0.2742, 0.2619, 0.122]], "relaxed_in": "r²SCAN+rVV10", "starting_structure": "a calculated one from the Open Quantum Materials Database"}, "ground_state": {"method": "r²SCAN+rVV10", "program": "dft", "energy_above_hull_meV_per_atom": 4, "magnetic_order": "none"}, "run_times": {"this_property": ["r²SCAN+rVV10 single point with band energies, 6 runs (7 atoms, 105 k-points): from 11 s (bands at 254 k-points) to 27 s (bands at 320 k-points) on 16 vCPUs, summing to 1.9 min.", "r²SCAN+rVV10 single point with band energies (7 atoms, 105 k-points, bands at 1 k-point): 35 s on 4 vCPUs (Intel Xeon).", "BoltzTraP2, band interpolation and Boltzmann transport (7 atoms, 3 bands, 816 irreducible k-points): 33 s on 4 vCPUs (AMD EPYC).", "Together these used 35 vCPU-minutes."]}}